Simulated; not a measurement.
{"formula": "KLi4Ag3F12", "space_group": "Im-3", "property": "electric field gradients and quadrupole couplings", "method": {"name": "r²SCAN", "program": "dft", "known_error": "In our tests on 74 crystals, none a known magnet or with a U, 83 quadrupole couplings lay typically 10% from the measured ones, but small ones can be far off, and in four salts with nearly degenerate d orbitals Fe's Mössbauer splittings were mostly 1.6 to 3 times too large."}, "notes": ["The gradients are for atoms at rest. Vzz is the tensor's principal value of largest size. A coupling is the size of eQVzz/h, for the isotope's tabulated quadrupole moment Q (Stone, IAEA, INDC(NDS)-0833, 2021).", "The gradients are those of the magnetic state, whose order, uneven filling of the orbitals or slight distortion can give a site a gradient or an asymmetry that the structure's symmetry forbids. Where it makes a site's atoms differ, the largest is given. An NQR line leaves out the hyperfine field of that order, which would split it.", "The remaining notes are on the crystal's structure and ground state.", "Without a U, r²SCAN can turn an insulating oxide or halide with moments into a metal.", "r²SCAN can give a metal moments that are too large, or that the real one lacks, and can choose the wrong order."], "caution": "Some of these results are doubtful; see the notes after them.", "values": {"sites": {"K": {"Vzz_1e21_V_per_m2": 0.0}, "Li": {"Vzz_1e21_V_per_m2": 0.03}, "Ag": {"Vzz_1e21_V_per_m2": -14.1, "asymmetry": 0.07}, "F": {"Vzz_1e21_V_per_m2": 12.8, "asymmetry": 0.18}}}, "structure": {"cell": {"a": 7.651}, "sites": [["K", "2a", 0, 0, 0], ["Li", "8c", 0.25, 0.25, 0.25], ["Ag", "6b", 0, 0.5, 0.5], ["F", "24g", 0, 0.186, 0.3081]], "relaxed_in": "r²SCAN", "starting_structure": "a calculated one from the Alexandria database"}, "ground_state": {"method": "r²SCAN", "program": "dft", "energy_above_hull_meV_per_atom": 0, "magnetic_order": "ferromagnetic", "kind_of_order_is_decided_in_this_method": false}, "notes_on_the_results": {"notes": ["Among the atoms of Li, Vzz lies along 4 different directions.", "At Ag and F, a coarser mesh of k-points may change the gradient by up to a quarter, or by 0.04 × 10²¹ V/m² where it is small.", "At Li the asymmetry comes out as 0.00, with Vzz along ⟨111⟩, and 7Li's coupling and highest NQR line as 0.025 and 0.013 MHz. Only Vzz is given as a value, and it shows only that the gradient is near zero, since in a metal so small a one may be mostly the k-mesh's noise.", "The remaining notes are on the crystal's structure and ground state.", "The magnetic order is undecided, since the lowest states are too close to rank with confidence.", "The ground state's Fermi level lies less than 0.1 eV above a gap of about 1.0 eV, with 2 electrons between them for every 20 atoms, and less than 0.1 eV below a gap of about 0.9 eV, with 1 hole between them for every 20 atoms."]}, "run_times": {"this_property": ["r²SCAN single point with electric field gradients, 2 runs (20 atoms, spin-polarised): 26 s (8×8×8 k-mesh) and 44 s (864 k-points) on 16 vCPUs (Intel Xeon)."]}}